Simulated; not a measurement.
{"formula": "Ag3(NO3)2(N3)", "space_group": "Cmc2_1", "property": "surface energy and band edges", "of": {"face": "(1 1 0)", "termination": "Ag, with O at 0.10 Å beneath it as cut"}, "method": {"name": "r²SCAN on a slab, with HSE06 for the band edges that are marked so", "program": "dft", "known_error": "In our tests on ten faces, ionisation energies were on average 0.4 eV off in HSE06 and 0.8 in r²SCAN, and up to 1.1 and 1.7 too low (MgO), and seven faces' affinities 0.3 and 0.4 eV off on average, and up to 0.9 and 1.2; the surface energy is untested."}, "notes": ["The cut breaks 6.0 Ag–N (2.38 to 2.46 Å) and 3.0 Ag–O (2.47 Å) bonds per nm², for the two new faces together.", "The slab is bare and stoichiometric. A learned potential (PET-OMat) chose its cut and starting positions, from which r²SCAN relaxed it, with its middle held. A reconstruction may have been missed.", "The remaining notes are on the crystal's structure and ground state.", "r²SCAN makes azides too stable beside N₂. So an azide can seem stable though the real one would release energy by giving off N₂.", "r²SCAN puts Cu's and Ag's filled d levels too high, so such a compound's gap is typically 0.8 to 1.5 eV too narrow, and can close."], "values": {"surface_energy_J_per_m2": 0.21, "ionisation_energy_eV": 5.84, "electron_affinity_eV": 3.39, "ionisation_energy_hse06_eV": 6.48, "electron_affinity_hse06_eV": 2.91, "gap_at_face_eV": 2.45, "tensile_surface_stress_averaged_over_directions_N_per_m": 0.2, "outer_atoms_move_out_from_slab_middle_A": {"Ag": -0.51}}, "structure": {"cell": {"a": 13.205, "b": 5.857, "c": 9.278}, "sites": [["Ag", "4a", 0, 0.0774, 0], ["Ag", "8b", 0.1374, 0.4087, 0.4387], ["N", "4a", 0, 0.2939, 0.5876], ["N", "4a", 0, 0.3234, 0.713], ["N", "4a", 0, 0.3585, 0.8378], ["N", "8b", 0.1979, 0.1288, 0.1697], ["O", "8b", 0.1122, 0.1676, 0.2238], ["O", "8b", 0.2016, 0.0614, 0.0399], ["O", "8b", 0.2235, 0.3416, 0.7399]], "relaxed_in": "r²SCAN", "starting_structure": "a measured one from the Crystallography Open Database", "slab": {"atoms": 84, "thickness_A": 16.1, "surface_cell": {"a": 7.22, "b": 9.28, "gamma": 90.0}}}, "ground_state": {"method": "r²SCAN", "program": "dft", "energy_above_hull_meV_per_atom": 168, "magnetic_order": "none"}, "notes_on_the_results": {"notes": ["Another cut of this face gives 0.28 J/m²."]}, "run_times": {"this_property": ["The learned potential PET-OMat, first guess at the structure, which DFT may not use (28 atoms): 10 s on 4 vCPUs (AMD EPYC).", "The learned potential PET-OMat, screening and relaxations of candidate slabs, 3 runs (at most 128 atoms): from 6.7 min (1 face) to 20 min (13 faces) on 16 vCPUs, summing to 34 min.", "r²SCAN relaxation in a fixed cell, 12 runs (cell with vacuum): from 36 s (56 atoms, 6 k-points, 9 steps) to 2.0 min (168 atoms, 4 k-points, 7 steps) on 16 vCPUs (AMD EPYC), summing to 15 min.", "r²SCAN single point, 17 runs: from 14 s (56 atoms, 6 k-points, cell with vacuum) to 1.9 min (168 atoms, 6 k-points, cell with vacuum) on 16 vCPUs (AMD EPYC), summing to 11 min.", "r²SCAN single point, 5 runs: from 25 s (28 atoms, 48 k-points) to 53 s (56 atoms, 4 k-points, cell with vacuum) on 4 vCPUs (AMD EPYC), summing to 3.4 min.", "r²SCAN single point with band energies, 6 runs (cell with vacuum): from 63 s (84 atoms, 9 k-points, bands at 14 k-points) to 4.1 min (168 atoms, 6 k-points, bands at 12 k-points) on 16 vCPUs (AMD EPYC), summing to 13 min.", "r²SCAN single point with band energies, 2 runs (28 atoms, bands at 1 k-point): 19 s (32 k-points) and 22 s (45 k-points) on 4 vCPUs (AMD EPYC).", "HSE06 single point with band energies (28 atoms, 45 k-points, bands at 2 k-points): 37 s on 16 vCPUs (AMD EPYC).", "HSE06 single point, 6 runs (cell with vacuum): from 64 s (56 atoms, 4 k-points) to 2.0 min (112 atoms, 2 k-points) on 16 vCPUs (AMD EPYC), summing to 10 min.", "Together these used 23 vCPU-hours.", "These runs were for 6 cuts of its faces together."]}}